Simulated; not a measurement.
{"formula": "CaCu2F6", "space_group": "C2/m", "property": "band gap and magnetic moments under pressure", "method": {"name": "r²SCAN, from cells of slightly less and more volume with the shape and atoms relaxed, at 0 K", "program": "dft", "known_error": "In our tests of r²SCAN on nine mostly stiff crystals without moments, the gap's dE/d ln V was on average 1.0 eV from the measured one and its dE/dP 7 meV per GPa, though a soft crystal's error per GPa can be many times that, and those tests say nothing of a magnet's slopes."}, "notes": ["The remaining notes are on the crystal's structure and ground state.", "r²SCAN can choose the wrong magnetic order, or give one to a crystal that really has none."], "caution": "The crystal's structure or ground state is in some doubt; see the notes after the results.", "values": {"gap_slope_with_pressure_meV_per_GPa": -26.6, "gap_slope_with_log_volume_eV": 1.39, "least_direct_gap_slope_with_log_volume_eV": 1.24, "log_moment_slope_with_log_volume": -0.04, "hydrostatic_bulk_modulus_GPa": 52.2}, "structure": {"cell": {"a": 10.627, "b": 3.816, "c": 7.186, "beta": 123.77}, "sites": [["Ca", "2a", 0, 0, 0], ["Cu", "4i", 0.175, 0, 0.6083], ["F", "4i", -0.0009, 0, 0.6863], ["F", "4i", 0.2949, 0, 0.3909], ["F", "4i", 0.3513, 0, 0.899]], "relaxed_in": "r²SCAN", "starting_structure": "a calculated one from the Alexandria database"}, "ground_state": {"method": "r²SCAN", "program": "dft", "energy_above_hull_meV_per_atom": 48, "band_gap_eV": 1.66, "magnetic_order": "antiferromagnetic"}, "notes_on_the_results": {"notes": ["With 2% less and more volume (steps of 0.02 in ln V), and the shape and atoms relaxed, in the same magnetic order, the pressure changes by +1.08 and −1.01 GPa, which is a bulk modulus of 52.2 GPa. Each 1% of volume changes a by 0.54%, b by 0.14% and c by 0.41%, and the angles too.", "The r²SCAN gap changes by −24 meV when squeezed and by +31 meV when stretched, so dE/d ln V is 1.39 eV and dE/dP is −26.6 meV per GPa.", "The least direct gap changes by −21 meV when squeezed and by +28 meV when stretched, so its dE/d ln V is 1.24 eV and its dE/dP is −23.7 meV per GPa.", "The integral of the spin density's size, which is 0.22 μB per atom, changes by +0.08% when squeezed and by −0.09% when stretched, so d ln m/d ln V is −0.04.", "The remaining notes are on the crystal's structure and ground state.", "Without a U, the gap in r²SCAN of a compound with moments on an open d shell can be several times too narrow."]}, "run_times": {"this_property": ["r²SCAN relaxation in a fixed cell, 9 runs (18 atoms, 168 k-points, spin-polarised): from 28 s (2 steps) to 40 s (5 steps) on 16 vCPUs (AMD EPYC), summing to 5.2 min.", "r²SCAN single point with band energies, 3 runs (18 atoms, 168 k-points, spin-polarised): from 25 s to 26 s (both of those: bands at 72 k-points) on 16 vCPUs (AMD EPYC), summing to 77 s.", "Together these used 1.7 vCPU-hours."]}}